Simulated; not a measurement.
{"formula": "Y3O3Se", "space_group": "R-3", "property": "band gap under pressure", "method": {"name": "r²SCAN, from cells of slightly less and more volume with the shape and atoms relaxed, at 0 K", "program": "dft", "known_error": "In our tests of r²SCAN on nine mostly stiff crystals without moments, the gap's dE/d ln V was on average 1.0 eV from the measured one and its dE/dP 7 meV per GPa, though a soft crystal's error per GPa can be many times that."}, "structure": {"cell": {"a": 6.583, "c": 20.246}, "sites": [["Y", "18f", -0.0001, 0.3304, 0.4038], ["O", "18f", 0.0001, 0.3325, 0.6241], ["Se", "6c", 0, 0, 0.1667]], "relaxed_in": "r²SCAN", "starting_structure": "a calculated one from the Alexandria database"}, "values": {"gap_slope_with_pressure_meV_per_GPa": 28.5, "gap_slope_with_log_volume_eV": -3.0, "least_direct_gap_slope_with_log_volume_eV": -2.7, "hydrostatic_bulk_modulus_GPa": 105}, "ground_state": {"method": "r²SCAN", "program": "dft", "energy_above_hull_meV_per_atom": 34, "band_gap_eV": 0.67, "magnetic_order": "none"}, "notes_on_the_results": {"notes": ["With 2% less and more volume (steps of 0.02 in ln V), and the shape and atoms relaxed, the pressure changes by +2.20 and −2.01 GPa, which is a bulk modulus of 105 GPa. Each 1% of volume changes a by 0.30% and c by 0.40%.", "The r²SCAN gap changes by +59 meV when squeezed and by −61 meV when stretched, so dE/d ln V is −3.00 eV and dE/dP is 28.5 meV per GPa.", "The least direct gap changes by +53 meV when squeezed and by −55 meV when stretched, so its dE/d ln V is −2.70 eV and its dE/dP is 25.6 meV per GPa.", "The remaining notes are on the crystal's structure and ground state.", "At its size, the gap in r²SCAN is typically 20 to 40% too narrow, by our tests, and can be under half the real one."]}, "run_times": {"this_property": ["r²SCAN relaxation in a fixed cell, 5 runs (14 atoms, 196 k-points): from 9 s (1 step) to 15 s (5 steps) on 16 vCPUs (AMD EPYC), summing to 56 s.", "r²SCAN single point with band energies, 3 runs (14 atoms, bands at 36 k-points): from 15 s (100 k-points) to 18 s (98 k-points) on 4 vCPUs (AMD EPYC), summing to 48 s.", "Together these used 18 vCPU-minutes."]}}